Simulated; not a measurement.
{"formula": "RbSb2Se4", "space_group": "P-1", "property": "refractive index and optical absorption", "method": {"name": "r²SCAN+rVV10 by independent particles, moved to HSE06's gap, without excitons, local fields, phonons or spin–orbit coupling", "program": "dft", "known_error": "In our tests on 54 crystals with direct gaps over 1.2 eV, it missed the refractive index measured below the gap by 3% on average, while Abbe numbers were about a quarter too high, and absorption near the edge was often only half the measured."}, "notes": ["If p, d or f levels of Sb form a band edge, spin–orbit coupling mixes them, which can brighten a weak or forbidden transition, though not one that parity forbids.", "The onsets share the error of HSE06's gap. In our tests on 150 semiconductors to which it gave 1 to 4 eV, HSE06 missed the measured gap by 0.3 eV on average, and was up to about 1 eV too narrow in ionic ones.", "Coordinates of k are in the reciprocal axes of the conventional cell.", "The remaining notes are on the crystal's structure and ground state.", "The gap in r²SCAN+rVV10 is typically 20 to 30% too narrow, by our tests."], "caution": "Some of these results are doubtful; see the notes after them.", "structure": {"cell": {"a": 6.486, "b": 7.04, "c": 9.636, "alpha": 80.87, "beta": 85.76, "gamma": 74.5}, "sites": [["Rb", "2i", 0.1759, 0.183, 0.0618], ["Sb", "2i", 0.1595, 0.1858, 0.5436], ["Sb", "2i", 0.439, 0.5999, 0.6678], ["Se", "2i", 0.0871, 0.4881, 0.7148], ["Se", "2i", 0.2182, 0.8527, 0.3847], ["Se", "2i", 0.3232, 0.9335, 0.771], ["Se", "2i", 0.3926, 0.5944, 0.0847]], "relaxed_in": "r²SCAN+rVV10", "starting_structure": "a calculated one from the Materials Project"}, "values": {"refractive_index_at_long_wavelengths": 3.1, "electronic_permittivity": 9.62, "refractive_index_at_589_nm": 4.02, "refractive_index_at_589_nm_by_polarisation": {"at 13° from a": 3.5, "at 33° from c": 4.04, "at 28° from b": 4.49}, "birefringence_at_long_wavelengths": 0.483, "birefringence_at_589_nm": 0.999, "abbe_number": null, "onset_of_direct_absorption_at_1_per_μm_eV": 1.99, "onset_above_band_gap_eV": 0.4, "onset_of_direct_absorption_at_10_per_μm_eV": 2.16, "direct_absorption_at_589_nm_per_μm": 8.1, "efficiency_of_an_ideal_solar_cell_0.5_μm_thick_by_direct_absorption_percent": 17.3}, "ground_state": {"method": "r²SCAN+rVV10", "program": "dft", "energy_above_hull_meV_per_atom": 0, "magnetic_order": "none"}, "notes_on_the_results": {"notes": ["Every transition is moved up by 0.40 eV, which makes the least direct gap 1.99 eV, as in HSE06. The band gap in HSE06 is 1.58 eV, and without phonons nothing is absorbed between the two.", "The transition across r²SCAN+rVV10's least direct gap, at a point near k = (0.29, −0.3, 0.04), is weak: its Kane energy 2|p|²/m is 0.65 eV, as a mean over polarisations. The first transition at that point whose mean Kane energy is 1 eV or more lies 0.97 eV higher.", "The polarisations' onsets lie close together: their spread, from where one reaches 1 per μm to where all do, is 0.07 eV.", "Up to 9 eV, the mean ε₂, smoothed, has a peak of 15 at 3.4 eV.", "Light of 589 nm lies above the direct gap, so the index there is the real part of a complex one, which we haven't tested and which can change fast with the wavelength. The mean index rises by 0.3713 from 656 to 486 nm, for an Abbe number of 8.2, which doesn't count, since the crystal absorbs at or near those wavelengths.", "Sunlight (AM1.5G) offers 26.0 mA/cm² above the band gap of 1.58 eV, of which a film 500 nm thick on a mirror, with no reflection at its front, absorbs 14.8 by direct transitions. With only the radiative loss of a perfect absorber with that gap, a film's efficiency would be 17.3%. With so indirect a gap a real film also absorbs with a phonon's help, as silicon does, and could be far more efficient."]}, "run_times": {"this_property": ["HSE06 single point with band energies (14 atoms, 40 k-points, bands at 10 k-points): 53 s on 32 vCPUs (AMD EPYC).", "r²SCAN+rVV10 single point with independent-particle optics, 2 runs (14 atoms, 48 k-points): 21 s (1 k-point for the optics, 27 empty bands) and 10 min (74 empty bands) on 16 vCPUs (AMD EPYC).", "Together these used 3.2 vCPU-hours."]}}